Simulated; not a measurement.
{"formula": "BaLaMn2O6", "space_group": "P4/mmm", "property": "magnetic ground state among collinear orders", "method": {"name": "r²SCAN+U (U = 1.7 eV on Mn)", "program": "dft", "known_error": "On oxides and halides with a U in our tests, it told rightly whether a magnet has a net moment or is an antiferromagnet in 158 of 184, missed measured ordered moments by 0.3 μB on average, and gave an order to 10 of 11 that really have none. Its competing phases and elements may have used any of our builds. Put on one zero, their energies agreed within 0.13 meV per atom in nine of ten, but about one magnetic run in fifty ended in another state."}, "notes": ["The moments are spins alone, and a site's is that within a sphere whose radius is about 0.4 of its atom's shortest bond.", "A label such as O2 counts that element's sites, in the structure's order.", "The polarisation is averaged over about 0.1 eV."], "caution": "Some of these results are doubtful; see the notes after them.", "structure": {"cell": {"a": 3.914, "c": 7.815}, "sites": [["Ba", "1a", 0, 0, 0], ["La", "1b", 0, 0, 0.5], ["Mn", "2h", 0.5, 0.5, 0.252], ["O", "1c", 0.5, 0.5, 0], ["O", "1d", 0.5, 0.5, 0.5], ["O", "4i", 0, 0.5, 0.2691]], "relaxed_in": "r²SCAN+U (U = 1.7 eV on Mn)", "starting_structure": "a calculated one from the Materials Project"}, "values": {"magnetic_order": "ferromagnetic", "kind_of_order_is_decided_in_this_method": true, "net_moment_μB_per_formula_unit": 7.0, "magnetisation_T": 0.68, "site_moments_μB": {"Mn": 3.14, "O2": -0.05, "O3": -0.04}, "spin_polarisation_at_fermi_level_percent": 100, "whole_band_gap_of_the_insulating_spin_eV": 3.06, "list_of_orders": [{"order": "parallel spins", "energy_meV_per_magnetic_atom": 0}, {"order": "spins opposed in none of the Mn–Mn pairs at 3.88 Å, none at 3.91 Å and all at 3.94 Å", "energy_meV_per_magnetic_atom": 37}, {"order": "spins opposed in all of the Mn–Mn pairs at 3.88 Å, none at 3.91 Å and none at 3.94 Å", "energy_meV_per_magnetic_atom": 45}, {"order": "spins opposed in all of the Mn–Mn pairs at 3.88 Å, none at 3.91 Å and all at 3.94 Å", "energy_meV_per_magnetic_atom": 53}, {"order": "spins opposed in all of the Mn–Mn pairs at 3.88 Å, all at 3.91 Å and all at 3.94 Å", "energy_meV_per_magnetic_atom": 391}]}, "measured": ["Measured: saturation moment per atom 0.6 μB (A-site ordered perovskite, tetragonal, in 5 T field, magnetization)."], "ground_state": {"method": "r²SCAN+U", "program": "dft", "energy_above_hull_meV_per_atom": 0}, "notes_on_the_results": {"notes": ["By their coarse meshes of k-points, the list's energies can be several meV off.", "The pairs that O bridges at over 140° are Mn–O–Mn at 3.88 to 3.94 Å (172 to 180°).", "This is the lowest state found from 12 collinear starts. The list's distances and energies, per Mn, are from rougher runs with fewer k-points, on the structure relaxed from parallel spins. With the two compared states relaxed and with the full k-points, the best other state (spins opposed in all of the pairs at 3.88 Å, none at 3.91 Å and all at 3.94 Å) lies 35 meV per Mn higher. The list leaves out further states, from +55 up.", "The best other state, which lay at +53 meV per Mn in the rougher runs, has relaxed into a structure that differs from the ground state's by a strain of up to 1.9%. A start with parallel spins that is relaxed from there reaches no clearly lower form.", "The Mn ions lie on a symmetry axis and, by a rough count from the net moment, may have their d level partly filled, and no run started from a Jahn–Teller distortion that alternates from ion to ion. So r²SCAN+U could have missed a gap that needs such a distortion, or an order of the orbitals or charges.", "The electrons with a U may settle in several states, and this is the lowest that a search found in this cell.", "It is a half-metal, with its gap in the minority spin.", "The crystal comes out as a metal with its U, which suits insulators: a U favours moments, and an order of charges or orbitals that would open a gap can be missed."]}}